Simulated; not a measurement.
{"formula": "Rb2K6Hg3O", "space_group": "C2/m", "property": "orbital make-up of the electronic states", "method": {"name": "r²SCAN, with Löwdin's projections of the states", "program": "our DFT code", "known_error": "In our tests on 61 crystals, our DFT code and VASP agreed within 0.05 eV on a centre and 1 point on a share nine times in ten, but another choice of orbitals often changes a share by 10 to 60% of itself, and typically moves a centre by 0.1 eV, or by 0.3 for an early metal's d and 0.7 for a metal's p."}, "notes": ["Our DFT code projects the states on free atoms' orbitals, made orthogonal by Löwdin's method, and our own script averages over energy, so counts and shares are approximate.", "A shell's centre is the mean energy of the middle 80% of its filled states, over all its element's atoms, and its marks are the means around their 10% and 90% points. Its count includes its share of the bonds, so a formally empty shell has one too.", "What a shell has below the lowest energy that is counted, as in the 2s bands of N, O and F, is left out, so its count can be short.", "Energies are from the Fermi level, and states are counted down to −12 eV, or −17 for Rb 4p, K 3p and Hg 5d. A shell may have gaps between its marks, so its centre is a mean and needn't be a level. Weight in a distant band can pull a mark far out, and the centre too.", "Densities of states are of both spins, and are converged to about 5%, except beside narrow peaks and in dips. Those at the Fermi level are averaged over about 0.1 eV, so beside a steep edge they take in its tail.", "The empty d shells of Rb and K aren't projected on, though those of Ca, Sr and Ba are. So the other atoms' figures take in part of that weight, and can read up to about a fifth higher than they would beside one of those three.", "These states are calculated without spin–orbit coupling, which would split Hg 5d and Rb 4p."], "caution": "Some of these results are doubtful; see the notes after them.", "values": {"filled_shells": {"Rb 4p": {"electrons_per_atom": 6.0, "centre_eV": -13.29, "lower_mark_eV": -13.3, "upper_mark_eV": -13.2}, "K 3p": {"electrons_per_atom": 5.9, "centre_eV": -15.58, "lower_mark_eV": -15.8, "upper_mark_eV": -15.3}, "Hg 5d": {"electrons_per_atom": 10.0, "centre_eV": -7.64, "lower_mark_eV": -7.7, "upper_mark_eV": -7.5}, "O 2p": {"electrons_per_atom": 5.4, "centre_eV": -2.02, "lower_mark_eV": -2.1, "upper_mark_eV": -1.9}}, "states_at_the_fermi_level_per_eV_per_atom": 0.56, "mean_states_per_eV_per_atom_in_ranges_from_the_fermi_level": {"−1.5 to 0 eV": 0.33, "−0.3 to 0 eV": 0.59, "0 to 0.3 eV": 0.65, "0 to 1.5 eV": 0.66}, "shares_at_the_fermi_level_percent": {"O 2p": 2, "the rest": 98}, "states_at_the_fermi_level_per_eV_per_atom_of_its_element": {"Hg 5d": 0.002, "O 2p": 0.15}}, "structure": {"cell": {"a": 18.512, "b": 7.78, "c": 7.705, "beta": 91.15}, "sites": [["Rb", "4i", 0.195, 0, 0.1172], ["K", "4i", 0.3995, 0, 0.733], ["K", "8j", 0.0717, 0.2666, 0.6703], ["Hg", "2a", 0, 0, 0], ["Hg", "4f", 0.25, 0.25, 0.5], ["O", "2d", 0, 0.5, 0.5]], "relaxed_in": "r²SCAN", "starting_structure": "a calculated one from the Alexandria database"}, "ground_state": {"method": "r²SCAN", "program": "our DFT code", "energy_above_hull_meV_per_atom": 68, "magnetic_order": "none"}, "notes_on_the_results": {"notes": ["Within 1.5 eV of the Fermi level the density of states, per eV and atom and averaged over about 0.1 eV, is highest (0.89) at +0.90 eV. Unaveraged, it is under 0.002, as in a gap or a very light band, from about −1.97 to −1.27 eV.", "The rest of the states lies in shells that aren't named, such as most elements' outer s, or in no orbital, as between the atoms. At the Fermi level it is so large that the named shells are a poor description. Most metals' empty p shells aren't projected on, so their neighbours' counts and shares take in part of that weight."]}, "run_times": {"this_property": ["Our DFT code, r²SCAN single point with density of states (12 atoms, 5×5×5 k-mesh, 9×9×9 k-mesh for the density of states): 2.2 min on 16 vCPUs (Intel Xeon)."]}}